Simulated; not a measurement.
{"formula": "C8H14ClGaN6S2", "space_group": "P-1", "property": "relaxed structure and formation energy", "method": {"name": "r²SCAN+rVV10", "program": "dft", "known_error": "On molecular and organic crystals with hydrogen in our tests, none with a Hubbard U, it put 14 formation energies 0.1 eV per atom below their measured enthalpies, and made volumes 5% too small, on average. Its competing phases and elements may have used any of our builds. Put on one zero, their energies agreed within 0.13 meV per atom in nine of ten, but about one magnetic run in fifty ended in another state."}, "notes": ["The hull is built from a list of measured and predicted phases of these elements, in the same method. Most of those were relaxed by a learned potential and then loosely by DFT, which in a few left the potential's cell as it was.", "The formation energy leaves out zero-point energy, which matters with so much hydrogen, and in our tests those of compounds rich in N–H bonds lay 0.06 to 0.19 eV per atom below their measured enthalpies.", "The cohesive energy is relative to free atoms, and not to free molecules.", "An organic compound can lie far above the hull and still keep, since its bonds change only over high barriers.", "The groups are judged by their atoms' distances, and leave out bonds to metals.", "A label such as C1 counts that element's sites, in the structure's order.", "Our list of phases has no other structure of this formula, so none was compared."], "caution": "Some of these results are doubtful; see the notes after them.", "values": {"formation_energy_eV_per_atom": -0.154, "energy_above_hull_meV_per_atom": 221, "cohesive_energy_eV_per_atom": 4.33, "band_gap_eV": 1.61, "gap_is_direct": false, "least_direct_gap_eV": 1.66, "density_g_per_cm3": 1.81, "volume_Å3_per_atom": 10.4, "magnetic_order": "none", "covalent_groups_of_non_metals_per_formula_unit": {"C8H14N6S2": 1}, "dimensions_of_bonding": 0, "is_polar": false, "nearest_neighbours_Å": {"N–H": 1.01, "C–H": 1.09, "C–N": 1.3, "C–S": 1.75, "Ga–N": 2.05, "Ga–Cl": 2.26}, "neighbours": {"Ga": "2 N at 2.05 and 2.06 Å, 1 Cl at 2.26 Å and 2 S at 2.31 Å [GaN₂ClS₂ square pyramid]", "C1 and C3": "1 N at 1.30 Å and 2 C at 1.46 to 1.48 Å", "C2 and C6": "3 H at 1.09 to 1.10 Å and 1 C at 1.48 Å", "C4 and C7": "2 N at 1.33 to 1.34 Å (118° apart) and 1 S at 1.75 to 1.76 Å", "C5 and C8": "3 H at 1.09 Å and 1 N at 1.45 Å", "N1 and N3": "1 C at 1.30 Å, 1 N at 1.34 Å (C–N–N 121 to 122°) and 1 Ga at 2.05 to 2.06 Å", "N2 and N6": "1 C at 1.33 Å and 1 N at 1.34 Å (C–N–N 112 to 113°)", "N4 and N5": "1 H at 1.01 Å and 2 C at 1.34 to 1.45 Å (C–N–C 123 to 124°)", "H1, H2, H3, H4, H5, H6, H7, H9, H10, H11, H13 and H14": "1 C at 1.09 to 1.10 Å", "H8": "1 N at 1.01 Å, facing 1 Cl at 2.28 Å (N–H···Cl 161°)", "H12": "1 N at 1.01 Å, facing 1 S at 2.90 Å (N–H···S 151°)", "S1 and S2": "1 C at 1.75 to 1.76 Å and 1 Ga at 2.31 Å (C–S–Ga 94°)", "Cl": "1 Ga at 2.26 Å"}, "lowest_mixture_of_other_formulas": [{"formula": "C3H6N6", "space_group": "P2_1/c", "share_of_atoms": 0.234, "formation_energy_eV_per_atom": -0.23}, {"formula": "Ga2(NH3)2S3", "space_group": "R3c", "share_of_atoms": 0.203, "formation_energy_eV_per_atom": -0.61, "structure_is_from": "OQMD"}, {"formula": "C", "share_of_atoms": 0.203}, {"formula": "NH4Cl", "space_group": "P-43m", "share_of_atoms": 0.188, "formation_energy_eV_per_atom": -0.706, "structure_is_from": "the Materials Project"}, {"formula": "(NH4)2S", "space_group": "Fm-3m", "share_of_atoms": 0.172, "formation_energy_eV_per_atom": -0.377, "structure_is_from": "OQMD"}], "energy_above_that_mixture_meV_per_atom": 221}, "structure": {"cell": {"a": 7.432, "b": 8.3, "c": 12.78, "alpha": 71.93, "beta": 87.4, "gamma": 63.33}, "sites": [["Ga", "2i", 0.0586, 0.1718, 0.1995], ["C", "2i", 0.0292, 0.8267, 0.2345], ["C", "2i", 0.0585, 0.3017, 0.7665], ["C", "2i", 0.2068, 0.7694, 0.3089], ["C", "2i", 0.2396, 0.7585, 0.9803], ["C", "2i", 0.237, 0.1644, 0.5373], ["C", "2i", 0.3285, 0.5693, 0.3809], ["C", "2i", 0.4687, 0.0165, 0.3213], ["C", "2i", 0.4913, 0.7768, 0.0878], ["N", "2i", 0.0433, 1.0002, 0.8347], ["N", "2i", 0.1962, 0.9326, 0.913], ["N", "2i", 0.2557, 0.9044, 0.3017], ["N", "2i", 0.3672, 0.9997, 0.6288], ["N", "2i", 0.3829, 0.6809, 0.0655], ["N", "2i", 0.4246, 0.8716, 0.357], ["H", "2i", 0.0151, 0.561, 0.2983], ["H", "2i", 0.0483, 0.325, 0.8468], ["H", "2i", 0.123, 0.1344, 0.509], ["H", "2i", 0.1629, 0.2917, 0.5626], ["H", "2i", 0.2199, 0.2324, 0.7572], ["H", "2i", 0.2653, 0.5416, 0.4598], ["H", "2i", 0.3238, 0.1934, 0.4693], ["H", "2i", 0.3288, 0.8921, 0.6574], ["H", "2i", 0.3307, 0.4693, 0.3414], ["H", "2i", 0.3847, 0.9179, 0.0907], ["H", "2i", 0.4176, 0.3101, 0.8326], ["H", "2i", 0.4258, 0.5439, 0.1117], ["H", "2i", 0.41, 0.2062, 0.9762], ["H", "2i", 0.4825, 0.543, 0.399], ["S", "2i", 0.1228, 0.6208, 0.97], ["S", "2i", 0.3332, 0.229, 0.2114], ["Cl", "2i", 0.1532, 0.7201, 0.6782]], "relaxed_in": "r²SCAN+rVV10", "before_relaxation": {"source": "a measured one from the Crystallography Open Database", "space_group": "P-1", "cell": {"a": 7.493, "b": 8.406, "c": 13.128, "alpha": 71.94, "beta": 88.3, "gamma": 63.94}, "sites": [["Ga", "2i", 0.0594, 0.1751, 0.1964], ["C", "2i", 0.028, 0.8328, 0.2299], ["C", "2i", 0.0569, 0.2965, 0.7723], ["C", "2i", 0.2065, 0.7765, 0.3043], ["C", "2i", 0.2372, 0.7585, 0.9801], ["C", "2i", 0.2446, 0.1545, 0.5408], ["C", "2i", 0.3272, 0.579, 0.3761], ["C", "2i", 0.4675, 0.0193, 0.3172], ["C", "2i", 0.4931, 0.7719, 0.0849], ["N", "2i", 0.0431, 0.996, 0.8364], ["N", "2i", 0.1979, 0.929, 0.9146], ["N", "2i", 0.2539, 0.9099, 0.2963], ["N", "2i", 0.37, 0.9945, 0.6334], ["N", "2i", 0.38, 0.6797, 0.0643], ["N", "2i", 0.4235, 0.8764, 0.3535], ["H", "2i", 0.0203, 0.5796, 0.2854], ["H", "2i", 0.0477, 0.3146, 0.8444], ["H", "2i", 0.1324, 0.1347, 0.5173], ["H", "2i", 0.1886, 0.271, 0.5611], ["H", "2i", 0.2004, 0.2414, 0.7593], ["H", "2i", 0.2403, 0.5383, 0.4259], ["H", "2i", 0.3266, 0.168, 0.4801], ["H", "2i", 0.338, 0.906, 0.656], ["H", "2i", 0.382, 0.4953, 0.3312], ["H", "2i", 0.3992, 0.8928, 0.0955], ["H", "2i", 0.4088, 0.3115, 0.8486], ["H", "2i", 0.413, 0.573, 0.099], ["H", "2i", 0.4334, 0.2022, 0.978], ["H", "2i", 0.4402, 0.5709, 0.4195], ["S", "2i", 0.1164, 0.6249, 0.9703], ["S", "2i", 0.3347, 0.2272, 0.2077], ["Cl", "2i", 0.1416, 0.7232, 0.684]]}}, "measured": ["The calculation began from the structure of COD 7015820 (Arrowsmith et al., Dalton transactions, 2011, doi:10.1039/c1dt10126a)."], "notes_on_the_results": {"notes": ["DFT reaches this structure both by itself and after a learned potential has taken the relaxation's first steps. No distortion of lower symmetry was looked for, except any that an order of spins or orbitals brings, so the crystal may be unstable against one.", "Its volume ends 5% smaller than in the measured structure from which it began. The calculation leaves out thermal and zero-point expansion.", "The strongest bonds, judged by their lengths, form separate GaC₈N₆H₁₄S₂Cl groups, and the shortest contact between those is H–H at 2.21 Å. Between atoms other than H it is S–S at 3.19 Å.", "The formation energy is relative to α-Ga, graphite, N₂ molecules, H₂ molecules, orthorhombic S₈ and Cl₂ molecules.", "No moments survive from a start with parallel spins.", "The band gap is indirect, from a point near k = (0.5, 0.23, −0.17) to the zone-boundary point k = (0, 0.5, 0). The least direct gap lies at the zone-boundary point k = (0, 0.5, 0). Here k is in the reciprocal axes of the conventional cell.", "In our tests on crystals of molecules, so narrow a gap in r²SCAN+rVV10 was typically 25 to 40% narrower than HSE06's, which may itself be too narrow."]}, "run_times": {"relaxation_and_ground_state": ["The learned potential PET-MAD, first guess at the structure, which DFT may not use (64 atoms): 43 s on 4 vCPUs (AMD EPYC).", "r²SCAN+rVV10 single point, 2 runs (64 atoms, 18 k-points, spin-polarised): 23 to 29 s each on 16 vCPUs (Intel Xeon).", "r²SCAN+rVV10 relaxation, 4 runs (64 atoms): from 19 s (18 k-points, 2 steps) to 81 s (18 k-points, 15 steps) on 16 vCPUs (Intel Xeon), summing to 3.1 min.", "r²SCAN+rVV10 single point with band energies, 2 runs (64 atoms, 18 k-points): 47 s (bands at 53 k-points) and 61 s (bands at 95 k-points) on 16 vCPUs (Intel Xeon).", "Together these used 96 vCPU-minutes."]}}